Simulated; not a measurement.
{"conductor": "Ag (fcc)", "grain_boundary": "asymmetric 61.9° boundary (1 -5 5)/(-7 -1 1) (Σ17)", "series": ["Asymmetric high-angle grain boundaries in Ag (fcc)", "The asymmetric 61.9° boundary (1 -5 5)/(-7 -1 1) (Σ17) in cubic conductors"], "method_of_the_energies": "Plane-wave PAW DFT in our DFT code, at 0 K, without vibrations or spin–orbit coupling. The periodic cell has 171 atoms, and two boundaries about 17 Å apart, which an inversion makes alike. r²SCAN relaxed its atoms (to 0.015 eV/Å, on a coarser mesh, and without the program's test for saddles) and its third vector. The energies are single points on a mesh of 100 k-points in the whole zone, in 2 layers along the normal, with a Gaussian smearing of 0.15 eV extrapolated to none, and with the search for lower electronic states on. Those in PBEsol and RPBE are on r²SCAN's structures, scaled evenly to each method's own bulk volume. The plane waves fade out smoothly around 450 eV in r²SCAN, 450 eV in PBEsol and 450 eV in RPBE. The boundary's energy is the excess over the perfect crystal, on the same k-points in the plane, so that much of their error cancels.", "method_of_the_resistance": "Landauer transmission at zero bias between two semi-infinite perfect crystals, from plane-wave PAW DFT in our DFT code, in r²SCAN, PBEsol and LAK (the meta-GGA of Lebeda, Aschebrock and Kümmel), all on one structure. The junction's potential comes from a slab of 243 atoms, with about 15 Å or more of each crystal, k-points that span 38 Å or more, a Gaussian smearing of 0.1 eV and no search for lower electronic states. Each crystal's potential comes from a bulk run of its own. The plane waves fade out smoothly around 420 eV in r²SCAN, 330 eV in PBEsol and 570 eV in LAK. The conductance per area, G, is averaged over the electrons' energies at 300 K, with the atoms at rest, and is summed over 62 inequivalent k-points in r²SCAN, on a fixed mesh of 12×10. With G₁ and G₂ the perfect crystals' ballistic conductances, the specific resistance is 1/G − (1/G₁ + 1/G₂)/2, a formula that takes the arriving electrons' directions to be randomised. 1 fΩ m² is 10⁻¹⁵ Ω m². The junction is one boundary of the periodic cell, cut midway to the next on each side, and not relaxed again. The program's second, refined self-consistent run was left out.", "structure_found_by": "Learned potentials only proposed the structures. 2 independent searches, and one more from their best, made 3,741 trials on the learned NEP89 and PET-MAD-XS, many with annealing, that varied the grains' slide and the boundary's number of atoms. The learned PET-MAD ranked the best. r²SCAN relaxed 5 candidates, and this is the lowest that ended soundly, as the relaxation's mesh ranked them. No larger repeat was tried, and the search kept the boundary to a layer about 10 Å thick.", "tests": "These tests began from our usual meshes, which have a single layer of k-points along the normal. We tested one randomly drawn high-angle boundary in each of nine conductors, in r²SCAN. Grains about 1.7 times as thick changed the energy by at most 3%. Outside MoSi2, they changed the resistance by 4% in Cu and by under 2% in the rest. In six, 18 Å of each crystal in place of 11, and a finer sum over k-points, each changed the resistance by under 1%. MoSi2's changed by 7% with a longer slab and by 2% with a finer sum. Searches twice as long, from other seeds, changed the energy by at most 1.9% for eight boundaries in elemental metals and eight in compounds, but two of their resistances by 5 and 9%. For one boundary each in CoAl, RhAl, IrAl, NiSi and NiSi2, 22 Å of each crystal in place of 15 changed the resistance by at most 0.4%, though a crystal's potential had strayed by up to 0.5 eV. On 15 ordered grain boundaries in 11 conductors, 25 Å of each crystal in the slab changed the resistance by at most 0.5%. As a second code, SIESTA with TBtrans repeated 21 of our smaller general boundaries and faults in PBEsol, on the same structures and by the same formula. Of those, 9 had guests, and all were drawn at random. Our DFT code's whole resistance differed from SIESTA's by a median 0.9%, and by at most 19%.", "lab_check": "This method missed its lab check. As a share of what measured polycrystals show for each boundary crossed, which is itself uncertain by up to twofold, the median resistance of three to five clean general boundaries was about 110% in Al, 30% in Cu and 30% in Ni. Against less certain measurements it was about 110% in Ag, 50% in Au and 90% in Mo. In Zn the search gave too few boundaries to compare. Earlier studies by this method missed too, as real boundaries in bulk metals resisted more than the calculated ones. These energies haven't been compared with measurements.", "geometry": {"chosen": "At random, from the boundaries with unlike planes on the two sides that fit a small periodic cell, are turned by over 15° and lie over 10° from a symmetric one, leaving out those near Σ3 to Σ11. It stands for a general boundary, but isn't a draw from a real film's.", "lower grain": {"plane": "(1 -5 5)", "along_x": "[0 -1 -1]"}, "upper grain": {"plane": "(-7 -1 1)", "along_x": "[0 -1 -1]"}, "disorientation_deg": 61.9, "that_smallest_equivalent_rotation's_axis_from_the_boundary's_normal_deg": 37, "sigma": 17, "largest_strain_of_either_grain_in_the_plane_percent": 0.0, "r²SCAN_lattice_constants_A": [4.105, 4.105, 4.105]}, "energy_J_m2": {"r²SCAN": 0.37, "PBEsol": 0.44, "RPBE": 0.29}, "resistance": {"r²SCAN": {"specific_resistance_fOhm_m2": 0.149, "conductance_per_fOhm_m2": 0.7832, "perfect_crystal's_ballistic_conductance_per_fOhm_m2": {"lower grain": 0.903, "upper grain": 0.871}, "percent_of_channels_reflected": {"lower grain": 13.3, "upper grain": 10.1}, "percent_that_must_reflect_for_want_of_a_channel_at_the_same_wavevector_of_this_cell": {"lower grain": 6.0, "upper grain": 2.0}, "change_in_the_resistance_on_every_other_k_point_percent": 1.7}, "PBEsol": {"specific_resistance_fOhm_m2": 0.161, "conductance_per_fOhm_m2": 0.7732, "perfect_crystal's_ballistic_conductance_per_fOhm_m2": {"lower grain": 0.9, "upper grain": 0.867}, "percent_of_channels_reflected": {"lower grain": 14.0, "upper grain": 10.9}, "percent_that_must_reflect_for_want_of_a_channel_at_the_same_wavevector_of_this_cell": {"lower grain": 6.0, "upper grain": 2.0}, "change_in_the_resistance_on_every_other_k_point_percent": 1.0}, "LAK": {"specific_resistance_fOhm_m2": 0.142, "conductance_per_fOhm_m2": 0.7871, "perfect_crystal's_ballistic_conductance_per_fOhm_m2": {"lower grain": 0.904, "upper grain": 0.869}, "percent_of_channels_reflected": {"lower grain": 13.0, "upper grain": 9.42}, "percent_that_must_reflect_for_want_of_a_channel_at_the_same_wavevector_of_this_cell": {"lower grain": 6.0, "upper grain": 2.0}, "change_in_the_resistance_on_every_other_k_point_percent": 0.9}}, "its_range_across_methods_as_percent_of_their_mean": 12.5, "resistivity_that_one_such_boundary_across_a_line_every_10_nm_would_add_uOhm_cm": {"r²SCAN": 1.49, "PBEsol": 1.61, "LAK": 1.42}, "resistance_over_that_of_a_wall_that_scatters_every_electron_at_random": {"r²SCAN": 0.13, "PBEsol": 0.14, "LAK": 0.13}, "copper_by_the_same_methods": {"of": "the same boundary", "specific_resistance_fOhm_m2": {"r²SCAN": 0.145, "PBEsol": 0.145, "LAK": 0.148}, "this_one's_over_that": {"r²SCAN": 1.0, "PBEsol": 1.1, "LAK": 0.96}}, "another_form_of_this_boundary": {"about": "In r²SCAN, the next form, as the relaxation's mesh ranked them.", "energy_J_m2": 0.44, "specific_resistance_fOhm_m2": 0.167}, "the_boundary": {"about": "In r²SCAN, against the perfect crystal with as many atoms. An atom is disturbed if its dozen or so nearest neighbours lie, as a root mean square, over 0.29 Å from their places on either side.", "repeat's_area_A2": 90.3, "excess_volume_A3_per_A2": 0.2, "disturbed_atoms_per_nm2": 23.3, "thickness_of_their_layer_A": 3.7, "change_in_pairs_within_3.5_A_per_nm2": {"Ag–Ag": -10.0}, "shortest_distances_A": {"Ag–Ag": {"here": 2.73, "in_the_bulk": 2.9}}, "roomiest_hole's_distance_to_its_atoms_A": {"here": 2.38, "in_the_bulk": 2.05}}, "structure": {"repeat_in_the_plane_A": [[8.7081, 0.0, 0.0], [1.4514, 10.3647, 0.0]], "lower_crystal": {"fills_the_heights_below_A": 0.0, "vectors_A": [[-2.9027, 0.0, 0.0], [-1.4514, -10.3647, 0.0], [0.0, 4.0646, 0.5748]], "atoms_A": [["Ag", 5.08, 3.15, -0.287]]}, "atoms_between_A": [["Ag", 2.178, 7.211, 0.284], ["Ag", 7.983, 7.211, 0.284], ["Ag", 5.081, 7.211, 0.284], ["Ag", 3.631, 0.919, 0.864], ["Ag", 0.729, 0.919, 0.864], ["Ag", 6.534, 0.919, 0.864], ["Ag", 0.731, 4.977, 1.438], ["Ag", 6.537, 4.977, 1.438], ["Ag", 3.634, 4.977, 1.438], ["Ag", 3.636, 9.039, 2.003], ["Ag", 9.441, 9.039, 2.003], ["Ag", 6.538, 9.039, 2.003], ["Ag", 2.186, 2.76, 2.599], ["Ag", 7.992, 2.76, 2.599], ["Ag", 5.089, 2.76, 2.599], ["Ag", 5.092, 6.785, 3.159], ["Ag", 2.189, 6.785, 3.159], ["Ag", 7.995, 6.785, 3.159], ["Ag", 3.641, 0.521, 3.72], ["Ag", 6.544, 0.521, 3.72], ["Ag", 0.738, 0.521, 3.72], ["Ag", 3.645, 4.585, 4.349], ["Ag", 0.742, 4.585, 4.349], ["Ag", 6.547, 4.585, 4.349], ["Ag", 9.451, 8.594, 4.844], ["Ag", 3.646, 8.594, 4.844], ["Ag", 6.549, 8.594, 4.844], ["Ag", 2.195, 2.398, 5.473], ["Ag", 8.001, 2.398, 5.473], ["Ag", 5.098, 2.398, 5.473], ["Ag", 2.198, 6.358, 6.08], ["Ag", 5.101, 6.358, 6.08], ["Ag", 8.004, 6.358, 6.08], ["Ag", 6.555, 0.07, 6.515], ["Ag", 0.75, 0.07, 6.515], ["Ag", 3.652, 0.069, 6.515], ["Ag", 0.751, 4.187, 7.426], ["Ag", 6.557, 4.187, 7.426], ["Ag", 3.654, 4.187, 7.426], ["Ag", 3.656, 8.287, 7.706], ["Ag", 6.558, 8.287, 7.706], ["Ag", 9.461, 8.287, 7.706], ["Ag", 5.108, 1.803, 8.203], ["Ag", 2.205, 1.803, 8.203], ["Ag", 8.011, 1.803, 8.203], ["Ag", 2.206, 6.239, 8.96], ["Ag", 8.012, 6.239, 8.959], ["Ag", 5.109, 6.239, 8.959], ["Ag", 2.206, 9.904, 9.546], ["Ag", 8.012, 9.904, 9.546], ["Ag", 5.109, 9.903, 9.546], ["Ag", 0.756, 2.234, 10.508], ["Ag", 3.658, 2.234, 10.508], ["Ag", 6.561, 2.234, 10.508], ["Ag", 6.562, 4.934, 10.933], ["Ag", 0.757, 4.934, 10.933], ["Ag", 3.659, 4.934, 10.933], ["Ag", 6.562, 7.823, 11.091], ["Ag", 3.659, 7.823, 11.091], ["Ag", 9.464, 7.823, 11.091], ["Ag", 5.111, 0.254, 11.971], ["Ag", 8.013, 0.254, 11.971], ["Ag", 2.208, 0.254, 11.971], ["Ag", 5.111, 3.186, 12.729], ["Ag", 2.209, 3.186, 12.729], ["Ag", 8.014, 3.186, 12.729], ["Ag", 8.014, 6.056, 13.11], ["Ag", 2.209, 6.056, 13.11], ["Ag", 5.112, 6.056, 13.11], ["Ag", 2.209, 8.798, 13.596], ["Ag", 8.015, 8.798, 13.596], ["Ag", 5.112, 8.798, 13.596], ["Ag", 3.661, 1.288, 14.294], ["Ag", 6.564, 1.288, 14.294], ["Ag", 0.758, 1.288, 14.294], ["Ag", 3.662, 4.223, 14.942], ["Ag", 0.759, 4.223, 14.942], ["Ag", 6.564, 4.223, 14.942], ["Ag", 3.662, 7.029, 15.421], ["Ag", 9.467, 7.029, 15.421], ["Ag", 6.565, 7.029, 15.421], ["Ag", 6.565, 9.817, 15.944], ["Ag", 9.468, 9.817, 15.944], ["Ag", 3.662, 9.817, 15.944], ["Ag", 5.114, 2.345, 16.582], ["Ag", 8.017, 2.345, 16.582], ["Ag", 2.212, 2.345, 16.582]], "upper_crystal": {"fills_the_heights_above_A": 16.869, "vectors_A": [[-2.9027, 0.0, 0.0], [1.4513, -10.3647, 0.0], [0.0, 2.8452, 0.5748]], "atoms_A": [["Ag", 5.114, 2.345, 16.582]]}}, "run_times": ["r²SCAN relaxation of the bulk, in our DFT code (1 atoms): 7 s on 16 vCPUs (AMD EPYC).", "search for the boundary's low forms, on the learned potentials NEP89, PET-MAD-XS and PET-MAD, 3 runs: 1,847 to 1,915 s each on 32 vCPUs (AMD EPYC, Intel Xeon).", "r²SCAN relaxation of a form of the boundary, in our DFT code, 5 runs (154 to 174 atoms): 19 to 48 s each on one H100.", "r²SCAN single points of the grains' perfect crystals, in our DFT code, 2 runs (1 atoms): 8 to 14 s each on one H100.", "r²SCAN single point of the bicrystal, in our DFT code, 2 runs (154 to 171 atoms): 64 to 121 s each on one H100.", "PBEsol relaxation of the bulk, in our DFT code (1 atoms): 7 s on one H200.", "PBEsol single point of the bicrystal, in our DFT code (171 atoms): 57 s on one H100.", "PBEsol single points of the grains' perfect crystals, in our DFT code (1 atoms): 15 s on one H100.", "RPBE relaxation of the bulk, in our DFT code (1 atoms): 9 s on one H200.", "RPBE single point of the bicrystal, in our DFT code (171 atoms): 57 s on one H100.", "RPBE single points of the grains' perfect crystals, in our DFT code (1 atoms): 22 s on one H100.", "r²SCAN transmission in our DFT code, 2 runs (236 to 243 atoms): 106 to 119 s each on one H100.", "PBEsol transmission in our DFT code (243 atoms): 100 s on one H100.", "LAK transmission in our DFT code (243 atoms): 171 s on one H100."]}